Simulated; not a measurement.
{"formula": "Ta2PtTe6", "space_group": "C2/m", "property": "electric field gradients and quadrupole couplings", "method": {"name": "r²SCAN+rVV10", "program": "dft", "known_error": "These runs use's own PAW data, which differ from the ground state's."}, "notes": ["The gradients are for atoms at rest. Vzz is the tensor's principal value of largest size. A coupling is the size of eQVzz/h, for the isotope's tabulated quadrupole moment Q (Stone, IAEA, INDC(NDS)-0833, 2021). A site's number counts its element's sites in the structure's order.", "Spin–orbit coupling is left out, which can move the gradients at and beside Pt, Ta and Te. In our tests it moved some heavy elements' by next to nothing, and Bi's in Bi₂Se₃ by over half.", "We haven't compared a gradient at Pt with measurement, so the known error doesn't cover it."], "caution": "Some of these results are doubtful; see the notes after them.", "structure": {"cell": {"a": 13.714, "b": 3.589, "c": 11.301, "beta": 117.19}, "sites": [["Pt", "2a", 0, 0, 0], ["Ta", "4i", 0.3261, 0, 0.7137], ["Te", "4i", 0.0009, 0, 0.2333], ["Te", "4i", 0.2146, 0, 0.1233], ["Te", "4i", 0.3375, 0, 0.4595]], "relaxed_in": "r²SCAN+rVV10", "starting_structure": "a calculated one from the Open Quantum Materials Database"}, "values": {"sites": {"Pt": {"Vzz_1e21_V_per_m2": 7.52, "asymmetry": 0.79, "Vzz_axis": "along b"}, "Ta": {"Vzz_1e21_V_per_m2": 9.28, "asymmetry": 0.11, "isotope": "181Ta", "quadrupole_coupling_size_MHz": 711, "highest_NQR_line_MHz": 152}, "Te1": {"Vzz_1e21_V_per_m2": -24.6, "asymmetry": 0.46}, "Te2": {"Vzz_1e21_V_per_m2": 18.7, "asymmetry": 0.49}, "Te3": {"Vzz_1e21_V_per_m2": -10.9, "asymmetry": 0.21}}}, "ground_state": {"method": "r²SCAN+rVV10", "program": "dft", "energy_above_hull_meV_per_atom": 47, "magnetic_order": "none"}, "notes_on_the_results": {"notes": ["By Löwdin's projections in the DFT code, Pt's d orbitals hold 9.06 electrons, and dxy + dx²−y² − (dxz + dyz)/2 − dz² is −0.43, with z along the axis of Vzz. These counts move charge from anions to cations, so they compare only between sites with like neighbours, and to about 0.03 electron. A positive imbalance makes Vzz more positive, but uneven p orbitals, which aren't counted, often outweigh it.", "The gradient at Pt is what is left of large parts that cancel.", "At Ta, Te1, Te2 and Te3, a coarser mesh of k-points may change the gradient by up to a quarter, or by 0.04 × 10²¹ V/m² where it is small."]}, "run_times": {"this_property": ["r²SCAN+rVV10 single point with electric field gradients (9 atoms, 1,728 k-points): 2.3 min on 16 vCPUs (Intel Xeon).", "r²SCAN+rVV10 single point with electric field gradients on a coarser k-mesh as a check (9 atoms, 800 k-points): 4.2 min on 4 vCPUs (Intel Xeon).", "r²SCAN+rVV10 single point (9 atoms, 400 k-points): 19 s on 16 vCPUs (AMD EPYC).", "Together these used 58 vCPU-minutes."]}}